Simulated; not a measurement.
{"formula": "Sr3NiPtO6", "space_group": "R-3c", "property": "Raman spectrum", "method": {"name": "harmonic modes at Γ, from force constants by displacements in r²SCAN+U, and Raman tensors by perturbation theory in PBEsol, with Placzek's formula for a powder's areas at 532 nm and 300 K, off resonance", "program": "The DFT code, with our own scripts for the modes, their symmetries and their areas", "known_error": "In our tests on 11 magnets with a gap, ten of them with a U, half of 62 measured Raman lines were met within 1.2%, and nine in ten within 3.8%."}, "notes": ["Strongest means of largest area. Widths aren't calculated, and a narrow line may stand taller.", "At third order the DFT code takes a magnet only in a GGA without a U, whose gap is usually far too narrow, and the response may then be several times too large. So the lines' areas, the permittivity and any longitudinal frequency are unsettled, and nothing that rests on them counts as a value.", "Only a few kinds of bond are examined in naming a mode's motion, so it may also stretch others.", "Scattering by magnons is left out.", "The values leave out spin–orbit coupling.", "The remaining notes are on the crystal's structure and ground state.", "In our tests on oxides of divalent Mn or Ni, the gap in r²SCAN with a U was mostly too narrow, by up to 1.8 eV.", "With spin–orbit coupling a gap in r²SCAN+U is usually too narrow, so it needn't be nearer the real one than the gap without.", "r²SCAN+U can choose the wrong magnetic order, or give one to a crystal that really has none."], "caution": "Some of these results are doubtful; see the notes after them.", "structure": {"cell": {"a": 9.589, "c": 11.201}, "sites": [["Sr", "18e", 0.3649, 0, 0.25], ["Ni", "6a", 0, 0, 0.25], ["Pt", "6b", 0, 0, 0], ["O", "36f", 0.0257, 0.1744, 0.3852]], "relaxed_in": "r²SCAN+U (U = 2.4 eV on Ni)", "starting_structure": "a calculated one from the Materials Project"}, "values": {"lines_allowed_by_symmetry": 14, "strongest_line_cm-1": null, "strongest_line_percent_of_area": null, "strongest_line_efficiency_1e-9_per_cm_per_sr": null, "total_efficiency_1e-9_per_cm_per_sr": null, "lines": [{"frequency_cm-1": 113, "symmetry": "Eg", "area_percent_of_strongest": null, "kinetic_energy_and_motion": "Sr 58%, Ni 39%"}, {"frequency_cm-1": 119, "symmetry": "A1g", "area_percent_of_strongest": null, "kinetic_energy_and_motion": "Sr 99%"}, {"frequency_cm-1": 130, "symmetry": "Eg", "area_percent_of_strongest": null, "kinetic_energy_and_motion": "Sr 73%, Ni 24%"}, {"frequency_cm-1": 166, "symmetry": "Eg", "area_percent_of_strongest": null, "kinetic_energy_and_motion": "Sr 86%"}, {"frequency_cm-1": 187, "symmetry": "Eg", "area_percent_of_strongest": null, "kinetic_energy_and_motion": "O 58%, Sr 36%"}, {"frequency_cm-1": 203, "symmetry": "Eg", "area_percent_of_strongest": null, "kinetic_energy_and_motion": "O 86%"}, {"frequency_cm-1": 222, "symmetry": "Eg", "area_percent_of_strongest": null, "kinetic_energy_and_motion": "O 50%, Sr 39%"}, {"frequency_cm-1": 244, "symmetry": "A1g", "area_percent_of_strongest": null, "kinetic_energy_and_motion": "O 100%"}, {"frequency_cm-1": 340, "symmetry": "Eg", "area_percent_of_strongest": null, "kinetic_energy_and_motion": "O 99%"}, {"frequency_cm-1": 366, "symmetry": "Eg", "area_percent_of_strongest": null, "kinetic_energy_and_motion": "O 98%"}, {"frequency_cm-1": 419, "symmetry": "A1g", "area_percent_of_strongest": null, "kinetic_energy_and_motion": "O 100%"}, {"frequency_cm-1": 606, "symmetry": "Eg", "area_percent_of_strongest": null, "kinetic_energy_and_motion": "O 100%; stretches Pt–O"}, {"frequency_cm-1": 621, "symmetry": "Eg", "area_percent_of_strongest": null, "kinetic_energy_and_motion": "O 100%; stretches Pt–O"}, {"frequency_cm-1": 636, "symmetry": "A1g", "area_percent_of_strongest": null, "kinetic_energy_and_motion": "O 100%; stretches Pt–O"}], "optical_modes_by_where_symmetry_allows_them": {"Raman": "4A1g + 10Eg", "infrared": "6A2u + 11Eu", "neither Raman nor infrared": "5A1u + 6A2g"}, "mean_electronic_permittivity_in_PBEsol": null}, "ground_state": {"method": "r²SCAN+U", "program": "dft", "energy_above_hull_meV_per_atom": 0, "magnetic_order": "ferromagnetic", "kind_of_order_is_decided_in_this_method": false}, "notes_on_the_results": {"notes": ["Those differ slightly, which adds to the error of any difference between the runs, and can by itself fail a check.", "By the unsettled areas, the line of largest area, at 606 cm⁻¹ and of symmetry Eg, has an efficiency of 539 × 10⁻⁹ per cm and steradian, and 27% of the area of all the lines. Together, they have 2000 × 10⁻⁹ per cm and steradian.", "The line at 419 cm⁻¹ is 95% as strong as the strongest, so a small error could make them change places.", "With a least direct gap of only 0.83 eV in PBEsol, the Raman strengths are rough, and in our test a gap of 1.2 eV gave ZnO the wrong strongest line. They grow fast as a gap narrows, so any error in the gap shows in them, and a laser of 2.33 eV that is near the real gap, or above it, gives other strengths, by resonance.", "A separate calculation of its harmonic spectrum, by frozen waves, found no imaginary mode at its own wavevectors.", "The remaining notes are on the crystal's structure and ground state.", "The magnetic order is undecided, since the lowest states are too close to rank with confidence.", "The gap depends on the order: in r²SCAN+U and on the same k-points, another state, with opposed spins and no net moment, has a gap that is 0.13 eV wider."]}, "run_times": {"this_property": ["r²SCAN+U finite-difference Γ-point phonons with their ground state (22 atoms, 32 k-points, spin-polarised): 3.3 min on 16 vCPUs (AMD EPYC).", "PBEsol single point (22 atoms, 32 k-points, spin-polarised): 13 s on 4 vCPUs (AMD EPYC).", "PBEsol DFPT Raman tensors and χ⁽²⁾ with their ground state (22 atoms, 4×4×4 k-mesh, 6×6×6 k-mesh for the field's response in a reduced basis, spin-polarised): 38 min on 16 vCPUs (AMD EPYC).", "PBEsol single point, 2 runs (22 atoms, spin-polarised): 17 s (32 k-points) and 39 s (128 k-points) on 4 vCPUs (AMD EPYC).", "PBEsol single point with band energies, 2 runs (22 atoms, 128 k-points, spin-polarised): 30 s (bands at 25 k-points) and 46 s (bands at 70 k-points) on 16 vCPUs (Intel Xeon).", "Together these used 11 vCPU-hours."]}}